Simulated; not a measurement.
{"formula": "SrCuScTe2Se", "space_group": "Cmcm", "property": "orbital make-up of the electronic states", "method": {"name": "r²SCAN+rVV10, with Löwdin's projections of the states", "program": "our DFT code", "known_error": "In our tests on 61 crystals, our DFT code and VASP agreed within 0.05 eV on a centre and 1 point on a share nine times in ten, but another choice of orbitals often changes a share by 10 to 60% of itself, and typically moves a centre by 0.1 eV, or by 0.3 for an early metal's d and 0.7 for a metal's p."}, "notes": ["Our DFT code projects the states on free atoms' orbitals, made orthogonal by Löwdin's method, and our own script averages over energy, so counts and shares are approximate.", "A shell's centre is the mean energy of the middle 80% of its filled states, over all its element's atoms, and its marks are the means around their 10% and 90% points. Its count includes its share of the bonds, so a formally empty shell has one too.", "Energies are from the valence-band top, and states are counted down to −12 eV, or −17 for Sc 3d, Te 5s, Te 5p and Se 4p. A shell may have gaps between its marks, so its centre is a mean and needn't be a level. Weight in a distant band can pull a mark far out, and the centre too.", "The shares of the highest filled and the lowest empty state are means over any states that are degenerate with them. Those within 0.3 eV can differ, since a flatter band nearby can outweigh that state.", "The rest of the states lies in shells that aren't named, such as most elements' outer s, or in no orbital, as between the atoms. Most metals' empty p shells aren't projected on, so their neighbours' counts and shares take in part of that weight.", "The empty d shell of Sr is projected on for the shares, and not for the counts.", "The d shells of Sr and Sc are wide enough to take in part of the neighbours' states, so their weight in the filled states can be too high.", "These states are calculated without spin–orbit coupling, which would split Se 4p and Te 5p.", "The remaining notes are on the crystal's structure and ground state.", "r²SCAN+rVV10 puts Cu's and Ag's filled d levels too high, so such a compound's gap is typically 0.6 to 1.1 eV too narrow, and can close.", "With spin–orbit coupling a gap in r²SCAN+rVV10 is usually too narrow, so it needn't be nearer the real one than the gap without."], "values": {"filled_shells": {"Cu 3d": {"electrons_per_atom": 9.8, "centre_eV": -2.42, "lower_mark_eV": -3.8, "upper_mark_eV": -1.2}, "Sc 3d": {"electrons_per_atom": 1.7, "centre_eV": -2.79, "lower_mark_eV": null, "upper_mark_eV": -1.1}, "Te 5s": {"electrons_per_atom": 1.8, "centre_eV": -11.24, "lower_mark_eV": -11.6, "upper_mark_eV": -9.3}, "Te 5p": {"electrons_per_atom": 4.9, "centre_eV": -2.74, "lower_mark_eV": -4.6, "upper_mark_eV": -1.0}, "Se 4p": {"electrons_per_atom": 5.0, "centre_eV": -3.64, "lower_mark_eV": -5.1, "upper_mark_eV": -1.2}}, "shares_within_0.3_eV_of_the_valence_band_top_percent": {"Te 5p": 48, "Cu 3d": 23, "Se 4p": 23, "Sc 3d": 3, "Sr 4d": 1, "the rest": 2}, "shares_within_0.3_eV_of_the_conduction_band_bottom_percent": {"Sc 3d": 66, "Sr 4d": 16, "Te 5p": 5, "Cu 3d": 3, "Se 4p": 2, "the rest": 7}, "shares_of_the_highest_filled_state_percent": {"Te 5p": 50, "Se 4p": 26, "Cu 3d": 23, "the rest": 1}, "shares_of_the_lowest_empty_state_percent": {"Sc 3d": 63, "Sr 4d": 20, "Cu 3d": 4, "Se 4p": 3, "Te 5p": 2, "the rest": 8}}, "structure": {"cell": {"a": 4.16, "b": 14.126, "c": 10.426}, "sites": [["Sr", "4c", 0, 0.2655, 0.25], ["Cu", "4c", 0, 0.5246, 0.25], ["Sc", "4a", 0, 0, 0], ["Te", "8f", 0, 0.3602, 0.5564], ["Se", "4c", 0, 0.9318, 0.25]], "relaxed_in": "r²SCAN+rVV10", "starting_structure": "a calculated one from the Open Quantum Materials Database"}, "ground_state": {"method": "r²SCAN+rVV10", "program": "our DFT code", "energy_above_hull_meV_per_atom": 16, "magnetic_order": "none"}, "notes_on_the_results": {"notes": ["Part of Sc 3d lies far down, among the s bands, which pull its lower mark down to −7.6 eV, so that isn't given as a value."]}, "run_times": {"this_property": ["Our DFT code, r²SCAN+rVV10 single point with density of states, 2 runs (12 atoms, 192 k-points, 1,176-point k-mesh for the density of states): 52 to 56 s each on 16 vCPUs (AMD EPYC).", "Of these, the runs added for the analysis of the shells (methods run: r²SCAN+rVV10) used 14 vCPU-minutes.", "Of these, the runs added for the analysis of the band edges (methods run: r²SCAN+rVV10) used 15 vCPU-minutes.", "A calculation may also rest on runs that weren't added for it."]}}